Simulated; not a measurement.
{"property": "XPS core-level shifts at a defect", "host": "monoclinic ZrO₂", "formula": "ZrO2", "space_group": "P2_1/c", "defect": "Nb on a site of Zr next to Si on a site of Zr", "symbol": "Nb_Zr–Si_Zr(+1)", "charge": 1, "series": ["Core-level shifts of Nb in monoclinic ZrO₂", "Core-level shifts of Si in monoclinic ZrO₂", "Core-level shifts of the host's atoms around a guest on a site of Zr next to Si on a site of Zr in monoclinic ZrO₂"], "method": "Every value is calculated by DFT, and not measured, in the plane-wave PAW program VASP 6.6.1. The cell has 144 sites, on a lattice from r²SCAN in our DFT code, with one mean-value k-point, a cutoff of 410 eV and the PAW files Nb_sv, O, Si_GW and Zr_sv. The start is the lowest state of this charge in an earlier search of many sites, shapes and spins, in r²SCAN and HSE06. Its relaxation is in the meta-GGA r²SCAN, as a closed shell. That state's bonds, charges and core levels are used to choose at most three atoms, within 5.5 Å of the defect. On that structure, r²SCAN, the screened hybrid HSE06 and the GGA PBEsol give each one's binding energy as the difference of two total energies (ΔSCF), without and with a whole core hole. Its electron leaves the cell, the valence electrons relax, and the atoms and the other core electrons are held. The hole has no spin, and there is no spin–orbit coupling. Such an energy holds a constant of the PAW file, so only its shift is given, from a reference in the same supercell. Our own code aligns each cell with the perfect one by its far atoms' core levels, and takes out the potential of a charged defect's images, as Kumagai and Oba's point charges (Phys. Rev. B 89, 195205) in the crystal's calculated static permittivity. Bader charges are from critic2, with the smooth valence density summed in the whole density's basins, so they can differ from all-electron ones. The warm-ups start from neutral atoms' density, which in a charged cell draws a harmless warning from VASP's mixer (BRMIX).", "definitions": "A positive shift is to a higher binding energy. It's that between two peaks of one sample, with one Fermi level, in the limit of few defects. A defect that moves the Fermi level also moves all the peaks together, which isn't counted. A charged defect's own potential is counted, with no screening by free carriers or by a nearby defect of the other sign. The initial-state part is from the Kohn–Sham core level in the ground state, and the screening part is the rest, which is negative where the electrons screen the hole better than at the reference. The final state is the one that an SCF with a closed shell reached, and there are no satellites, widths or intensities. Few atoms lie beside a dilute defect, so a shift doesn't show that its peak could be seen. A small v is a vacancy.", "lab_check": "This method missed its lab check, whose mark was a mean miss of 25%. On 36 shifts of a host's atom with one or two known bonds changed, r²SCAN's mean miss was 0.63 eV, or 56% of the measured shifts' mean size (59% in HSE06 and 52% in PBEsol). Of the 34 that were measured at 0.3 eV or more, it gave 33 the right sign and 1 almost no shift, but it gave the smaller shift of Si–H in silicon the wrong sign. All are lines of O, C, Si, Ge or As, so no metal's line was checked, and none was measured at a lone defect in a bulk crystal. They are of the same bond at a surface, at an interface or in a film, where its strain, screening and charge differ. Our shift was too large in 13 of the 14 where our defect was charged (mostly O–H), and too small in 15 of the 22 where it was neutral. On 6 shifts between two forms of a guest, mostly in heavily doped or implanted samples, r²SCAN's mean miss was 2.55 eV (89%), with every sign right. Most of that miss is from two shifts in SiO₂ between forms of opposite charge, which it made about 2.5 times too large.", "known_error": "In our tests in r²SCAN, a cell about twice as large moved 35 shifts at 16 charged defects by a mean 0.02 eV (1.5% of their mean size) and at most 0.08, and 12 shifts at 6 neutral ones by a mean 0.04 eV (6%) and at most 0.15, at a deep defect in silicon. A cutoff of 600 eV with harder PAW files for the light elements moved 20 shifts by a mean 0.01 eV (0.7%). Like atoms' core levels in the perfect cells differ by up to 0.04 eV, and mostly by under 0.01, so a shift of under 0.1 eV means little. Searching 61 defects again, with three times the random moves, found a lower state at 7 of their 183 stable charges (4%).", "notes": ["In our tests on a few gas molecules, the frozen core of this PAW file for Si made Si 2p shifts about 10% larger than all-electron ΔSCF's in PySCF with bonds to F or Cl, and about 20% with bonds to O."], "lines": [{"line": "Nb 3d", "atom": "Nb1", "which": "the defect's own Nb", "neighbours_in_r²SCAN": "7 O at 1.93 to 2.26 Å", "Bader_charge_in_r²SCAN_e": 2.84, "against": "the line of Nb_Zr(+1) in the same crystal", "shift_eV": {"r²SCAN": -0.35, "HSE06": -0.38, "PBEsol": -0.32}, "agreement_between_methods": "The three methods agree on the sign. They span 0.06 eV, or 17% of their mean size.", "parts_in_r²SCAN_eV": {"initial_state": -0.37, "screening": 0.02}, "alignment_and_images_included_in_r²SCAN_eV": -0.09, "reference_sites_in_r²SCAN": [{"neighbours": "7 O at 1.92 to 2.26 Å", "Bader_charge_e": 2.83}]}, {"line": "Si 2p", "atom": "Si2", "which": "the defect's own Si", "neighbours_in_r²SCAN": "4 O at 1.64 to 1.71 Å", "Bader_charge_in_r²SCAN_e": 3.16, "against": "the line of Si_Zr(0) in the same crystal", "shift_eV": {"r²SCAN": 0.03, "HSE06": 0.01, "PBEsol": 0.04}, "agreement_between_methods": "The three methods agree that it's within 0.1 eV of zero. They span 0.03 eV.", "parts_in_r²SCAN_eV": {"initial_state": 0.01, "screening": 0.02}, "alignment_and_images_included_in_r²SCAN_eV": 0.13, "reference_sites_in_r²SCAN": [{"neighbours": "4 O at 1.64 to 1.71 Å", "Bader_charge_e": 3.15}]}, {"line": "O 1s", "atom": "O5", "which": "the O whose bonds the defect changes most, or one of several such, which is on or near a site of its own, 1.7 Å from the nearest part of the defect", "neighbours_in_r²SCAN": "1 Si at 1.69 Å and 3 Zr at 2.41 to 2.84 Å", "Bader_charge_in_r²SCAN_e": -1.52, "against": "the line of O on the same kind of site in the perfect crystal", "shift_eV": {"r²SCAN": 0.58, "HSE06": 0.53, "PBEsol": 0.5}, "shift_from_the_mean_line_of_all_its_sites_eV": {"r²SCAN": 0.8, "HSE06": 0.78, "PBEsol": 0.72}, "agreement_between_methods": "The three methods agree on the sign. They span 0.08 eV, or 15% of their mean size.", "parts_in_r²SCAN_eV": {"initial_state": 0.32, "screening": 0.26}, "alignment_and_images_included_in_r²SCAN_eV": 0.06, "reference_sites_in_r²SCAN": [{"is_this_atom's": true, "share": 0.5, "neighbours": "4 Zr at 2.15 to 2.27 Å", "Bader_charge_e": -1.36, "shift_from_the_mean_eV": 0.22}, {"share": 0.5, "neighbours": "3 Zr at 2.05 to 2.16 Å", "Bader_charge_e": -1.3, "shift_from_the_mean_eV": -0.22}]}], "structure_in_r²SCAN": {"shape": "One Nb lies on a 7-fold site of Zr, with 7 O at 1.93 to 2.26 Å. One Si lies 0.54 Å from a 7-fold site of Zr, with 4 O at 1.64 to 1.71 Å. Those two atoms are 3.87 Å apart.", "largest_force_eV_per_Å": 0.03, "triplet_above_the_closed_shell_at_this_structure_and_k_point_eV": 3.81, "nearest_and_most_shifted_atoms": {"columns": "atom, x, y and z (Å from the defect's middle), Bader charge (e), and initial-state shift (eV; Nb 3d, O 1s, Si 2p and Zr 3d) from its own site in the perfect crystal, or for one of the defect's own atoms from its reference", "rows": ["Nb1 -1.386 -1.337 -0.172 +2.84 -0.37", "Si2 1.386 1.337 0.173 +3.16 +0.01", "O3 2.643 2.350 0.472 -1.48 +0.62", "O4 1.975 -0.025 -0.562 -1.50 +0.58", "O5 0.343 2.226 -0.812 -1.52 +0.32", "O6 1.411 0.745 1.781 -1.47 +0.70", "O7 -0.977 -0.050 1.205 -1.23 +0.05", "O8 -2.541 -2.785 0.532 -1.25 +0.43", "O9 -3.063 -0.302 -0.465 -1.25 +0.36", "O10 -0.520 -0.110 -1.563 -1.26 -0.22", "O11 0.127 -2.488 -1.117 -1.31 +0.25", "O12 -2.227 -2.128 -2.022 -1.27 +0.07", "O13 -0.227 -2.428 1.425 -1.32 +0.23", "O14 -0.383 2.924 1.583 -1.30 -0.28", "Zr15 3.343 1.717 2.455 +2.66 +0.45", "Zr16 -3.877 -0.954 -2.393 +2.67 +0.06", "Zr17 0.392 -0.882 2.768 +2.68 +0.41", "Zr18 3.752 -1.344 -0.193 +2.67 +0.40"]}, "references": {"Nb_Zr(+1)": "One Nb lies on a 7-fold site of Zr, with 7 O at 1.92 to 2.26 Å.", "Si_Zr(0)": "One Si lies 0.75 Å from a 7-fold site of Zr, with 4 O at 1.64 to 1.71 Å."}, "primitive_cell_Å": ["5.1534 0.0000 -0.0098", "0.0000 5.2249 0.0000", "-0.8617 0.0000 5.2606"], "supercell_matrix": [[-1, -2, -1], [1, -2, 1], [-2, 1, 1]], "nearest_image_Å": 12.5}, "run_times": ["r²SCAN relaxation in VASP, with core levels and a triplet's single point, 3 runs (144 atoms): 1,178 to 1,502 s each on 16 vCPUs (AMD EPYC, Intel Xeon).", "r²SCAN relaxation of the perfect cell in VASP, with core levels and Bader charges (144 atoms): 405 s on 16 vCPUs (AMD EPYC).", "r²SCAN single point in VASP, and its Bader charges in critic2, 4 runs (144 atoms): 184 to 312 s each on 16 vCPUs (AMD EPYC, Intel Xeon).", "r²SCAN single points without a core hole and with each, in VASP, from a semilocal warm-up, 4 runs (144 atoms): 296 to 1,213 s each on 16 vCPUs (AMD EPYC).", "HSE06 single point without a core hole, in VASP, from a semilocal warm-up, 4 runs (144 atoms): 890 to 1,351 s each on 16 vCPUs (AMD EPYC, Intel Xeon).", "HSE06 single point with a core hole, in VASP, from a semilocal warm-up, 7 runs (144 atoms): 946 to 2,187 s each on 16 vCPUs (AMD EPYC, Intel Xeon).", "PBEsol single points without a core hole and with each, in VASP, from a semilocal warm-up, 4 runs (144 atoms): 230 to 740 s each on 16 vCPUs (AMD EPYC, Intel Xeon).", "PBEsol single point without a core hole, in VASP, from a semilocal warm-up (144 atoms): 140 s on 16 vCPUs (AMD EPYC)."]}